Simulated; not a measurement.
{"formula": "Ba6PdAs", "space_group": "P-31c", "property": "electric field gradients and quadrupole couplings", "method": {"name": "r²SCAN", "program": "dft", "known_error": "In our tests on 74 crystals, none a known magnet or with a U, 83 quadrupole couplings lay typically 10% from the measured ones, but small ones can be far off, and in four salts with nearly degenerate d orbitals Fe's Mössbauer splittings were mostly 1.6 to 3 times too large."}, "notes": ["The gradients are for atoms at rest. Vzz is the tensor's principal value of largest size. A coupling is the size of eQVzz/h, for the isotope's tabulated quadrupole moment Q (Stone, IAEA, INDC(NDS)-0833, 2021).", "The remaining notes are on the crystal's structure and ground state.", "r²SCAN can give a metal moments that are too large, or that the real one lacks, and can choose the wrong order."], "caution": "Some of these results are doubtful; see the notes after them.", "structure": {"cell": {"a": 7.941, "c": 15.468}, "sites": [["Ba", "12i", 0.0087, 0.3329, 0.1269], ["Pd", "2c", "1/3", "2/3", 0.25], ["As", "2b", 0, 0, 0]], "relaxed_in": "r²SCAN", "starting_structure": "a calculated one from the Alexandria database"}, "values": {"sites": {"Ba": {"Vzz_1e21_V_per_m2": -13.9, "asymmetry": 0.19, "isotope": "137Ba", "quadrupole_coupling_size_MHz": 79.4, "highest_NQR_line_MHz": 39.9}, "Pd": {"Vzz_1e21_V_per_m2": null}, "As": {"Vzz_1e21_V_per_m2": -0.76, "asymmetry": 0.0, "Vzz_axis": "along c", "isotope": "75As", "quadrupole_coupling_size_MHz": 5.69, "highest_NQR_line_MHz": 2.84}}}, "ground_state": {"method": "r²SCAN", "program": "dft", "energy_above_hull_meV_per_atom": 72, "magnetic_order": "ferromagnetic", "kind_of_order_is_decided_in_this_method": false}, "notes_on_the_results": {"notes": ["The run for the nuclei lost most of the crystal's weak moments, so its values aren't those of the magnetic state.", "In 10²¹ V/m², Vzz comes out as −1.0 (asymmetry 0.00) at Pd. That isn't given as a value, since it's what is left of large parts that cancel, on which our codes have disagreed.", "By Löwdin's projections, As's p orbital along the axis of Vzz holds 1.35 electrons, and the two across it 1.36 each on average. These counts move charge from anions to cations, so they compare only between sites with like neighbours, and to about 0.03 electron. In our tests an imbalance of under 0.2 electron followed the gradient poorly.", "At Ba, a coarser mesh of k-points may change the gradient by up to a quarter, or by 0.04 × 10²¹ V/m² where it is small.", "The remaining notes are on the crystal's structure and ground state.", "The magnetic order is undecided, since a rougher run with opposed spins, which are slight within the atomic spheres, ended near or below parallel spins and wasn't followed up."]}, "run_times": {"this_property": ["r²SCAN single point with electric field gradients, 2 runs (16 atoms, spin-polarised): 82 s (150 k-points) and 8.6 min (320 k-points) on 16 vCPUs.", "r²SCAN single point, 2 runs (16 atoms, 150 k-points, spin-polarised): 3.8 to 6.7 min each on 16 vCPUs (Intel Xeon).", "Together these used 5.4 vCPU-hours."]}}